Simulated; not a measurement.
{"formula": "Ti6Fe5Zn", "space_group": "Immm", "property": "relaxed structure and formation energy", "method": {"name": "r²SCAN", "program": "dft", "known_error": "On magnetic metals in our tests, it missed measured formation enthalpies by 0.08 eV per atom and volumes by 2% on average. Its competing phases and elements may have used any of our builds. Put on one zero, their energies agreed within 0.13 meV per atom in nine of ten, but about one magnetic run in fifty ended in another state."}, "notes": ["A learned potential took the relaxation's first steps, and DFT finished it. No distortion of lower symmetry was looked for, except any that an order of spins or orbitals brings, so the crystal may be unstable against one.", "The hull is built from a list of measured and predicted phases of these elements, in the same method. Most of those were relaxed by a learned potential and then loosely by DFT, which in a few left the potential's cell as it was.", "In our tests the cohesive energies of 22 transition metals missed by 0.4 eV per atom on average, and a compound carries its elements' errors in proportion.", "The states at the Fermi level are averaged over about 0.1 eV.", "A label such as Ti1 counts that element's sites, in the structure's order.", "The formation energy is relative to ω-Ti (lower in r²SCAN than its usual form), ferromagnetic bcc Fe and hcp Zn.", "Our list of phases has no other structure of this formula, so none was compared.", "r²SCAN puts the magnetic metals Cr, Fe and Co too low in energy beside many of their compounds, so one that has been made can seem unstable, most of all where that element is among its competing phases. In our tests, the formation energies of CoSb, Co₂P, Zr₂Co, HfCo₂, FeGe, FeSi and Cr₃Si lay about 0.1 to 0.2 eV per atom above measured ones, but those of Pt's alloys with Cr or Fe (CrPt₃, FePt, FePt₃ and Fe₃Pt) lay about as far below.", "r²SCAN can give a metal moments that are too large, or that the real one lacks, and can choose the wrong order."], "structure": {"cell": {"a": 4.254, "b": 6.056, "c": 12.781}, "sites": [["Ti", "4g", 0, 0.2388, 0], ["Ti", "8l", 0, 0.2546, 0.33], ["Fe", "2b", 0, 0.5, 0.5], ["Fe", "4i", 0, 0, 0.1673], ["Fe", "4j", 0.5, 0, 0.3364], ["Zn", "2c", 0.5, 0.5, 0]], "relaxed_in": "r²SCAN", "before_relaxation": {"source": "a calculated one from the Alexandria database", "space_group": "Immm", "cell": {"a": 4.221, "b": 5.957, "c": 12.687}, "sites": [["Ti", "4g", 0, 0.2413, 0], ["Ti", "8l", 0, 0.2529, 0.3301], ["Fe", "2b", 0, 0.5, 0.5], ["Fe", "4i", 0, 0, 0.1671], ["Fe", "4j", 0.5, 0, 0.3335], ["Zn", "2c", 0.5, 0.5, 0]]}}, "values": {"formation_energy_eV_per_atom": -0.204, "energy_above_hull_meV_per_atom": 30, "cohesive_energy_eV_per_atom": 4.61, "band_gap_eV": 0.0, "states_at_fermi_level_per_eV_per_atom": 0.62, "unenhanced_sommerfeld_coefficient_mJ_per_K2_per_mol_of_atoms": 1.46, "density_g_per_cm3": 6.37, "volume_Å3_per_atom": 13.72, "magnetic_order": "ferrimagnetic", "kind_of_order_is_decided_in_this_method": true, "net_moment_μB_per_formula_unit": 1.39, "dimensions_of_bonding": 3, "is_polar": false, "nearest_neighbours_Å": {"Ti–Fe": 2.57, "Ti–Zn": 2.65}, "neighbours": {"Ti1": "6 Fe (2 at 2.57, 2 at 2.58 and 2 at 2.62 Å), 2 Zn at 2.65 Å and 6 Ti (1 at 2.89, 4 at 3.04 and 1 at 3.16 Å)", "Ti2": "7 Fe (4 at 2.59 and 3 at 2.63 Å), 1 Zn at 2.66 Å and 6 Ti at 2.95 to 3.08 Å", "Fe1": "8 Ti (4 at 2.57 and 4 at 2.63 Å), 4 Fe at 3.02 Å and 2 Zn at 3.03 Å", "Fe2": "8 Ti (2 at 2.58 and 6 at 2.59 Å) and 6 Fe (2 at 3.02 and 4 at 3.03 Å)", "Fe3": "8 Ti (2 at 2.59, 2 at 2.62 and 4 at 2.63 Å), 2 Zn at 2.98 Å and 4 Fe at 3.03 Å", "Zn": "8 Ti (4 at 2.65 and 4 at 2.66 Å) and 6 Fe (4 at 2.98 and 2 at 3.03 Å)"}, "lowest_mixture_of_other_formulas": [{"formula": "TiFe", "space_group": "Pm-3m", "share_of_atoms": 0.833, "formation_energy_eV_per_atom": -0.228, "structure_is_from": "the Materials Project"}, {"formula": "TiZn", "space_group": "P4/mmm", "share_of_atoms": 0.167, "formation_energy_eV_per_atom": -0.263, "structure_is_by_analogy": true}], "energy_above_that_mixture_meV_per_atom": 30}, "run_times": {"relaxation_and_ground_state": ["The learned potential PET-OMat, first guess at the structure, which DFT may not use (12 atoms): 10 s on 4 vCPUs (AMD EPYC).", "r²SCAN single point (12 atoms, 64 k-points, spin-polarised): 44 s on 4 vCPUs (AMD EPYC).", "r²SCAN single point (12 atoms, 243 k-points, spin-polarised, light settings): 25 s on 16 vCPUs (AMD EPYC).", "r²SCAN relaxation, 6 runs: from 10 s (12 atoms, 240 k-points, 6 steps) to 62 s (24 atoms, 120 k-points, spin-polarised, 8 steps) on 16 vCPUs, summing to 3.7 min.", "r²SCAN single point, 38 runs (12 atoms, 243 k-points, light settings): from 14 s to 54 s (spin-polarised) on 4 vCPUs (AMD EPYC), summing to 25 min.", "r²SCAN single point, 51 runs (spin-polarised): from 10 s (12 atoms, 320 k-points, light settings) to 65 s (12 atoms, 243 k-points, light settings) on 16 vCPUs, summing to 19 min.", "r²SCAN single point with band energies (12 atoms, 540 k-points, bands at 210 k-points, spin-polarised): 31 s on 16 vCPUs (AMD EPYC).", "Together these used 8.0 vCPU-hours."]}}